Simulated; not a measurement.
{"material": "amorphous Y₅₀Si₂₉Zr₂₁ oxide", "nominal_atomic_percent": {"O": 63.64, "Si": 10.55, "Y": 18.18, "Zr": 7.64}, "how_its_cells_were_made": "The learned potential PET-MAD-S 1.6 cooled 6 melts of about 99 atoms (starting temperature 3900 to 4300 K) at 85 to 96 K/ps, with its pressure corrected to DFT's, to 45% of their starting temperature, and then to 300 K in a few ps. VASP, in r²SCAN+rVV10 without spin, then relaxed each glass's atoms and volume at 0 K. Springs kept the hot anions from pairing. So fast a quench leaves more disorder than a real glass has, and the composition may really crystallise or unmix.", "cell": "Number 2 of 6. One cell's values scatter about the glass's.", "atoms_in_the_cell": {"O": 63, "Si": 11, "Y": 18, "Zr": 7}, "structure": {"method": "A learned potential's quench, last relaxed in r²SCAN+rVV10 by our DFT code.", "cubic_cell_side_angstrom": 10.836, "positions_angstrom": {"O": [[5.79, 9.05, 7.58], [6.25, 9.8, 4.55], [1.62, 2.93, 0.99], [4.65, 4.3, 1.26], [3.82, 10.12, 5.59], [7.64, 3.38, 10.24], [1.24, 10.5, 5.37], [4.83, 2.35, 8.41], [9.39, 10.29, 3.81], [7.82, 0.34, 10.8], [3.26, 4.53, 4.26], [10.3, 3.96, 10.75], [6.42, 4.56, 3.7], [0.98, 7.82, 5.1], [3.92, 7.17, 7.12], [3.19, 3.89, 9.61], [9.01, 3.5, 2.31], [0.86, 9.61, 2.74], [5.36, 10.29, 10.36], [3.07, 4.0, 6.95], [0.62, 9.33, 7.97], [6.84, 1.12, 7.72], [6.24, 0.16, 2.02], [2.62, 0.61, 7.58], [5.64, 1.94, 0.28], [9.03, 0.47, 6.07], [0.59, 3.07, 3.62], [8.6, 10.01, 8.27], [7.09, 8.54, 0.8], [6.15, 3.53, 6.13], [7.14, 5.7, 1.03], [3.61, 10.15, 2.57], [9.51, 9.2, 1.44], [1.56, 5.58, 0.73], [2.97, 1.66, 5.13], [1.71, 6.95, 8.65], [4.24, 7.17, 9.71], [8.55, 3.84, 5.08], [10.44, 7.73, 9.96], [10.4, 10.74, 10.1], [3.14, 9.25, 8.83], [7.16, 7.34, 3.02], [5.24, 4.77, 8.21], [4.98, 7.18, 1.52], [1.72, 9.5, 0.2], [2.58, 7.72, 2.05], [10.4, 0.94, 1.96], [10.46, 4.25, 8.06], [2.89, 0.9, 10.52], [6.47, 6.76, 6.16], [0.67, 2.07, 9.0], [7.92, 7.47, 9.52], [9.08, 2.0, 8.17], [0.21, 2.4, 6.25], [7.78, 5.03, 8.18], [4.19, 7.25, 4.46], [0.64, 5.16, 5.7], [6.96, 2.02, 3.95], [0.91, 5.9, 3.21], [9.6, 6.64, 4.69], [3.71, 1.9, 2.34], [10.11, 7.31, 7.35], [9.78, 6.05, 1.48]], "Si": [[0.29, 7.83, 8.48], [8.35, 0.57, 7.52], [6.56, 7.16, 1.49], [2.57, 0.33, 6.0], [6.96, 3.43, 4.76], [3.99, 3.71, 8.24], [3.26, 7.65, 8.52], [0.41, 6.38, 4.67], [10.26, 10.23, 2.44], [6.25, 0.44, 0.43], [10.61, 2.65, 7.78]], "Y": [[4.86, 0.7, 3.77], [1.98, 0.59, 1.75], [7.52, 9.48, 2.88], [9.58, 1.96, 4.21], [1.23, 4.61, 9.65], [3.45, 5.8, 2.4], [8.45, 5.6, 3.17], [8.71, 5.47, 10.3], [6.64, 3.5, 1.55], [10.34, 9.36, 5.98], [3.84, 8.85, 0.53], [2.6, 8.79, 3.97], [4.78, 0.01, 8.31], [0.6, 7.63, 1.22], [6.16, 6.92, 8.4], [9.25, 5.44, 6.62], [4.67, 5.38, 5.74], [9.58, 1.83, 10.68]], "Zr": [[6.8, 3.22, 8.35], [1.48, 10.73, 9.37], [0.25, 4.27, 1.84], [8.69, 9.22, 10.2], [5.41, 8.44, 5.71], [1.86, 3.47, 5.16], [3.65, 2.73, 0.52]]}}, "density": {"method": "The volume that VASP's r²SCAN+rVV10 gave after the learned potential's quench.", "known_error": "It was 4% from the measured density (root mean square) in 45 oxide glasses and dense films.", "g_per_cm3": 4.64}, "thermal_conductivity": {"method": "Calculated by the harmonic theory of Allen and Feldman, in r²SCAN+rVV10 without spin, by our plane-wave PAW DFT code. That relaxed the cell's atoms again at its volume, to 0.003 eV/Å, and found its force constants by perturbation theory, at 500 eV and Γ. They were interpolated to 4×4×4 wavevectors, with the long-ranged forces of the Born charges. A mode's diffusivity sums its couplings to the others by the heat flux, and we gave that sum's delta function a Gaussian's standard deviation of 1.2 meV, which is four spacings of the lower half of the modes. The modes have Bose–Einstein statistics, and the structure is frozen at every temperature. Anharmonicity, the long free paths of sound waves, any electrons' heat and a film's interfaces are left out.", "known_error": "It usually reads low, and it failed its check on films. For about 55 bulk oxide glasses at room temperature, it gave a median 0.8 of the measured value, and 0.65 to 1.1 for eight in ten. About a quarter of those were measured as diffusivities, which we multiplied by our own heat capacities. For 19 oxide and nitride films the median was 0.8 too, but that range was 0.5 to 1.6, and it predicted the changes between one laboratory's films no better than assuming none. In–Zn and In–Ga–Zn oxides read 0.45 to 0.75, and no oxide of Hf or Zr could be checked. Other temperatures are nearly unchecked, and the cold values can be much lower still, as Si₃N₄'s was at 100 K.", "at_300_k_w_per_m_k": 0.815, "along_x_y_and_z_at_300_k_w_per_m_k": [0.855, 0.793, 0.797], "by_temperature_w_per_m_k": {"100 K": 0.427, "150 K": 0.584, "200 K": 0.691, "250 K": 0.764, "300 K": 0.815, "400 K": 0.88, "500 K": 0.918, "600 K": 0.94}}, "dielectric_response": {"method": "Perturbation theory in r²SCAN+rVV10 by our DFT code, on a shifted 2×2×2 mesh, with the ions' part from the harmonic modes at Γ. One soft mode can dominate that part in a cell.", "known_error": "These weren't themselves checked against measurements. In 356 oxide cells both constants were a median 2% above those of a method in VASP, whose static constant erred by about 25% against measured oxides. That one was 1.6 to 1.8 times too high for five of nine films with much La or Zr, and only 0.4 to 0.6 of the four highest measured constants, those of Nb₂O₅, SrTa₂O₆, LaLuO₃ and a bismuth borate.", "electronic_dielectric_constant": 3.64, "static_dielectric_constant": 16.1, "mean_born_charges_e": {"O": -2.18, "Si": 3.2, "Y": 3.77, "Zr": 4.92}}, "run_times": ["r²SCAN+rVV10 relaxation, perturbation theory with a field and Allen–Feldman sums in our DFT code (99 atoms): 675 s on 16 vCPUs (Intel Xeon)."]}